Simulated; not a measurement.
{"formula": "Nb2C", "space_group": "Pnma", "property": "phonon spectrum", "method": {"name": "harmonic phonons by finite displacements in r²SCAN", "program": "The DFT code for the forces and phonopy 4.13 for the interpolation, with our own scripts for the force constants and sums", "known_error": "In our tests on crystals that r²SCAN makes metals without moments, the entropy at 298 K was typically 2% from the measured one and at worst 13% too low (13 crystals), the highest optical frequency at Γ, without any longitudinal shift, typically 4% and at worst 14% (14), and the zone's boundary wasn't tested."}, "notes": ["The force constants are from frozen waves at 10 distinct wavevectors, on a superlattice that is at least 11 Å across.", "The electrons are smeared by 0.15 eV, which weakens any anomaly that comes from the Fermi surface.", "The sums over the modes are given whether or not the crystal survives to each temperature, and leave out anharmonicity, thermal expansion and the electrons' part.", "The k-points can move a metal's low modes far: in our tests a denser mesh raised one by half in one metal, and made a large imaginary one real in another.", "An instability that the Fermi surface causes between the calculated wavevectors could be missed, as could a weak one to a uniform strain.", "The Debye temperature is that of a Debye spectrum with the same mean frequency, and can lie far from the usual one, which rests on the sound waves.", "The dispersion's lines are in the reciprocal axes of the conventional cell, and run from Γ up to the wave that doubles the primitive cell. A point with * is interpolated, which is least sure for the lowest branches, and can make a real mode imaginary.", "Wavevectors q are in the reciprocal axes of the conventional cell."], "values": {"has_imaginary_modes": false, "highest_frequency_cm-1": 671, "optical_frequencies_at_gamma_cm-1": [108, 109, 122, 126, 166, 180, 181, 183, 185, 186, 193, 195, 196, 203, 230, 232, 243, 251, 271, 290, 299, 559, 562, 566, 586, 593, 601, 603, 618, 636, 636, 648, 656], "frequencies_at_zone_boundary_cm-1": {"q = (1/2, 0, 0)": [60, 60, 62, 62, 110, 110, 159, 159, 160, 160, 173, 173, 188, 188, 212, 212, 223, 223, 233, 233, 268, 268, 293, 293, 560, 560, 577, 577, 597, 597, 612, 612, 635, 635, 653, 653], "q = (1/2, 0, 1/2)": [91, 91, 127, 127, 144, 144, 157, 157, 178, 178, 185, 185, 194, 194, 194, 194, 200, 200, 239, 239, 265, 265, 281, 281, 566, 566, 581, 581, 600, 600, 604, 604, 651, 651, 657, 657], "q = (0, 0, 1/2)": [92, 92, 128, 128, 145, 145, 164, 164, 175, 175, 178, 178, 187, 187, 195, 195, 211, 211, 235, 235, 261, 261, 284, 284, 566, 566, 582, 582, 596, 596, 606, 606, 650, 650, 657, 657], "q = (0, 1/2, 0)": [163, 163, 170, 170, 194, 194, 197, 197, 207, 207, 212, 212, 225, 225, 231, 231, 244, 244, 248, 248, 267, 267, 284, 284, 568, 568, 570, 570, 603, 603, 612, 612, 669, 669, 671, 671], "q = (0, 1/2, 1/2)": [165, 165, 165, 165, 193, 193, 193, 193, 206, 206, 209, 209, 228, 228, 231, 231, 235, 235, 244, 244, 277, 277, 279, 279, 568, 568, 570, 570, 605, 605, 606, 606, 666, 666, 670, 670], "q = (1/2, 1/2, 1/2)": [165, 165, 165, 165, 193, 193, 193, 193, 209, 209, 209, 209, 225, 225, 225, 225, 243, 243, 243, 243, 278, 278, 278, 278, 569, 569, 569, 569, 606, 606, 606, 606, 668, 668, 668, 668], "q = (1/2, 1/2, 0)": [166, 166, 166, 166, 195, 195, 195, 195, 211, 211, 211, 211, 227, 227, 227, 227, 245, 245, 245, 245, 276, 276, 276, 276, 570, 570, 570, 570, 607, 607, 607, 607, 670, 670, 670, 670]}, "dispersion_cm-1": {"(ζ, 0, 0)": {"ζ = 0": [0, 0, 0, 108, 109, 122, 126, 166, 180, 181, 183, 185, 186, 193, 195, 196, 203, 230, 232, 243, 251, 271, 290, 299, 559, 562, 566, 586, 593, 601, 603, 618, 636, 636, 648, 656], "ζ = 1/4*": [30, 32, 56, 89, 90, 139, 142, 157, 167, 174, 176, 177, 186, 187, 201, 210, 219, 225, 230, 241, 259, 271, 291, 298, 559, 561, 570, 584, 594, 600, 606, 616, 635, 636, 650, 655], "ζ = 1/2": [60, 60, 62, 62, 110, 110, 159, 159, 160, 160, 173, 173, 188, 188, 212, 212, 223, 223, 233, 233, 268, 268, 293, 293, 560, 560, 577, 577, 597, 597, 612, 612, 635, 635, 653, 653]}, "(0, ζ, 0)": {"ζ = 0": [0, 0, 0, 108, 109, 122, 126, 166, 180, 181, 183, 185, 186, 193, 195, 196, 203, 230, 232, 243, 251, 271, 290, 299, 559, 562, 566, 586, 593, 601, 603, 618, 636, 636, 648, 656], "ζ = 1/4*": [99, 103, 138, 143, 155, 160, 170, 188, 191, 192, 196, 197, 200, 212, 219, 222, 229, 230, 234, 239, 249, 259, 280, 283, 563, 563, 573, 582, 605, 610, 610, 632, 639, 642, 648, 654], "ζ = 1/2": [163, 163, 170, 170, 194, 194, 197, 197, 207, 207, 212, 212, 225, 225, 231, 231, 244, 244, 248, 248, 267, 267, 284, 284, 568, 568, 570, 570, 603, 603, 612, 612, 669, 669, 671, 671]}, "(0, 0, ζ)": {"ζ = 0": [0, 0, 0, 108, 109, 122, 126, 166, 180, 181, 183, 185, 186, 193, 195, 196, 203, 230, 232, 243, 251, 271, 290, 299, 559, 562, 566, 586, 593, 601, 603, 618, 636, 636, 648, 656], "ζ = 1/4*": [59, 71, 103, 122, 130, 132, 143, 163, 168, 170, 178, 185, 186, 189, 193, 202, 211, 214, 227, 242, 266, 267, 282, 295, 561, 568, 570, 585, 595, 598, 605, 612, 642, 645, 650, 659], "ζ = 1/2": [92, 92, 128, 128, 145, 145, 164, 164, 175, 175, 178, 178, 187, 187, 195, 195, 211, 211, 235, 235, 261, 261, 284, 284, 566, 566, 582, 582, 596, 596, 606, 606, 650, 650, 657, 657]}}, "density_of_states": {"bin_width_cm-1": 40, "percent_of_modes": [0, 1, 3, 8, 21, 19, 12, 2, 0, 0, 0, 0, 0, 0, 12, 11, 10]}, "mean_frequency_cm-1": 338, "mean_frequency_by_element_cm-1": {"Nb": 210, "C": 594}, "debye_temperature_of_the_mean_frequency_K": 648, "widest_gap_cm-1": 260, "branch_groups": [{"branches": 24, "range_cm-1": [0, 299], "kinetic_energy_percent": {"Nb": 98}}, {"branches": 4, "range_cm-1": [559, 586], "kinetic_energy_percent": {"C": 95}}, {"branches": 8, "range_cm-1": [593, 671], "kinetic_energy_percent": {"C": 96}}], "zero_point_energy_meV_per_atom": 62.8, "vibrational_free_energy_meV_per_atom": {"50 K": 63, "100 K": 61, "200 K": 52, "298 K": 35, "600 K": -54, "1000 K": -228}, "vibrational_entropy_J_per_K_mol_atoms": {"50 K": 0.7, "100 K": 4.5, "200 K": 13.1, "298 K": 20.2, "600 K": 35.4, "1000 K": 47.6}, "isochoric_heat_capacity_J_per_K_mol_atoms": {"50 K": 2.4, "100 K": 8.8, "200 K": 16.0, "298 K": 19.5, "600 K": 23.3, "1000 K": 24.3}, "isochoric_specific_heat_at_298_K_J_per_g_K": 0.296, "mean_on_site_force_constant_N_per_m": {"Nb": 271, "C": 256}, "rms_displacement_along_one_axis_at_298_K_Å": {"Nb": 0.052, "C": 0.061}, "rms_displacement_along_one_axis_at_0_K_Å": {"Nb": 0.031, "C": 0.051}, "rms_displacement_by_axis_at_298_K_Å": {"Nb": {"a": 0.051, "b": 0.054, "c": 0.051}, "C": {"a": 0.06, "b": 0.06, "c": 0.063}}}, "measured": ["Measured on Nb2C (phase not stated): Debye temperature 411 K.", "Measured on NbC0.5 (alloy, rhombic): Debye temperature 662 K (calorimetric).", "Measured on Nb2C (phase not stated): heat capacity 14.48 cal/(mol K) (298 K).", "Measured on NbC0.5 (alloy, β-Nb2C): heat capacity 7.59 cal/(mol K) (298.15 K).", "Measured on Nb2C (β): standard entropy 64.2 J/(mol K), or 21.4 J/(K·mol of atoms) (298 K, S298 - S0, without zero-point entropy).", "Measured on Nb2C (Co2N type): standard entropy 15.3 cal/(mol K) (298 K)."], "structure": {"cell": {"a": 10.973, "b": 3.093, "c": 4.976}, "sites": [["Nb", "4c", 0.0461, 0.25, 0.246], ["Nb", "4c", 0.2033, 0.25, 0.7348], ["C", "4c", 0.3757, 0.25, 0.4902]], "relaxed_in": "r²SCAN", "starting_structure": "a calculated one from the Materials Project"}, "ground_state": {"method": "r²SCAN", "program": "dft", "energy_above_hull_meV_per_atom": 0, "magnetic_order": "none"}, "notes_on_the_results": {"notes": ["The zone's boundary is listed only where a wave doubles the cell. The softest mode there has 94% of its kinetic energy on Nb, and moves the atoms mostly along b."]}, "run_times": {"this_property": ["r²SCAN single point, 69 runs: from 16 s (12 atoms, 768 k-points) to 4.9 min (48 atoms, 192 k-points) on 16 vCPUs, summing to 2.4 h.", "phonopy, phonon spectrum and thermal properties from given force constants (12 atoms): 2 s on 4 vCPUs (Intel Xeon).", "phonopy, phonon density of states from given force constants (12 atoms): 1 s on 4 vCPUs (Intel Xeon).", "phonopy, phonon dispersion from given force constants (12 atoms): 2 s on 4 vCPUs (Intel Xeon).", "Together these used 38 vCPU-hours."]}}